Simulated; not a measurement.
{"formula": "K2Hg(BrO3)2(NO3)2", "space_group": "Pnnm", "property": "refractive index and optical absorption", "method": {"name": "r²SCAN by independent particles, moved to HSE06's gap, without excitons, local fields, phonons or spin–orbit coupling", "program": "dft", "known_error": "In our tests on 54 crystals with direct gaps over 1.2 eV, it missed the refractive index measured below the gap by 3% on average, while Abbe numbers were about a quarter too high, and absorption near the edge was often only half the measured."}, "notes": ["Local fields, which are strong in a molecule or a molecular ion, would lower the index most along its bonds, and can halve the birefringence. If p, d or f levels of Hg form a band edge, spin–orbit coupling mixes them, which can brighten a weak or forbidden transition, though not one that parity forbids, and can shrink the spread between polarisations.", "The remaining notes are on the crystal's structure and ground state.", "The gap in r²SCAN is typically 20 to 30% too narrow, by our tests."], "caution": "Some of these results are doubtful; see the notes after them.", "values": {"refractive_index_at_long_wavelengths": 1.73, "electronic_permittivity": 3.0, "refractive_index_at_589_nm": 1.76, "refractive_index_at_589_nm_by_polarisation": {"along a": 1.79, "along b": 1.66, "along c": 1.84}, "birefringence_at_long_wavelengths": 0.171, "birefringence_at_589_nm": 0.184, "abbe_number": 34, "onset_of_direct_absorption_at_1_per_μm_eV": 5.08, "onset_above_band_gap_eV": 0.88, "onset_of_direct_absorption_at_10_per_μm_eV": 5.74, "direct_absorption_at_589_nm_per_μm": 0, "efficiency_of_an_ideal_solar_cell_0.5_μm_thick_by_direct_absorption_percent": 0.0}, "structure": {"cell": {"a": 7.245, "b": 14.166, "c": 5.589}, "sites": [["K", "4g", 0.2511, 0.2793, 0], ["Hg", "2a", 0, 0, 0], ["N", "4g", 0.3722, 0.9142, 0], ["Br", "4g", 0.2634, 0.6165, 0], ["O", "4g", 0.1566, 0.7189, 0], ["O", "4g", 0.4726, 0.1218, 0], ["O", "8h", 0.0906, 0.1255, 0.2683], ["O", "8h", 0.2088, 0.4331, 0.3061]], "relaxed_in": "r²SCAN", "starting_structure": "a measured one from the Crystallography Open Database"}, "ground_state": {"method": "r²SCAN", "program": "dft", "energy_above_hull_meV_per_atom": 141, "magnetic_order": "none"}, "notes_on_the_results": {"notes": ["Every transition is moved up by 1.34 eV, which makes the least direct gap 4.21 eV, as in HSE06. That is also its band gap, to within 0.02 eV.", "The transition across r²SCAN's least direct gap, at Γ, is forbidden or nearly so: its Kane energy 2|p|²/m is under 0.01 eV. The first transition at that point whose mean Kane energy is 1 eV or more lies 1.59 eV higher.", "Direct absorption that is under 1 per μm, but can still matter in a thick piece, begins at the least direct gap of 4.21 eV.", "Some polarisation reaches 1 per μm at 4.63 eV, but from 4.66 to 5.01 eV none does, and only at 5.25 eV do they all. By axis, it is first reached at 5.25 eV along a, 5.19 eV along b and 4.63 eV along c. In between, the strongest absorption falls back to 0.23 per μm, at 4.90 eV.", "Up to 11 eV, the mean ε₂, smoothed by 0.1 eV, has peaks of 2.3 at 6.0 eV, 8.1 at 7.1 eV, 2.7 at 8.7 eV and 0.92 at 10.1 eV.", "A weaker band lies below the main absorption, and the onset at 1 per μm may be either's.", "The onsets share the error of HSE06's gap. In our tests on crystals other than halides to which it gave 4 to 6 eV, HSE06 missed 14 measured band gaps by 0.4 eV on average, nearly always too narrow, and 28 edges of absorption by as much, either way."]}, "run_times": {"this_property": ["HSE06 single point with band energies (38 atoms, 16 k-points, bands at 4 k-points): 30 s on 32 vCPUs (AMD EPYC).", "r²SCAN single point with independent-particle optics (38 atoms, 36 k-points, 18-point k-mesh for the optics, 254 bands, k·p interpolation between the k-points): 2.9 min on 4 vCPUs (AMD EPYC).", "r²SCAN single point with independent-particle optics (38 atoms, 36 k-points, 1 k-point for the optics, 61 empty bands): 24 s on 16 vCPUs (AMD EPYC).", "Together these used 34 vCPU-minutes."]}}